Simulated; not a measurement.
{"formula": "Hg4SeS3", "space_group": "Pmn2_1", "property": "point defect", "of": {"defect": "Se vacancy"}, "method": {"name": "HSE06 supercell at one k-point, with the atoms held where r²SCAN+rVV10 left them after a search in PBEsol, and corrected for its size", "program": "VASP 6.6.1, with our DFT code for the band gap and the permittivities, and pydefect 0.10.1 for the correction", "known_error": "Seven anion vacancies' levels were 0.5 eV from measured ones on average; those tests had no host whose gap r²SCAN closes."}, "notes": ["A shallow level's depth isn't the hybrid's own, since the model takes its mass and permittivity from the study in r²SCAN."], "caution": "Some of these results are doubtful; see the notes after them.", "values": {"host_band_gap_eV": 0.31, "stable_charges": [2, 1, 0], "further_charges_may_be_stable": true, "transition_levels": [{"charges": "+2/+1", "above_valence_band_eV": 0.31, "below_conduction_band_eV": 0.0, "kind": "shallow donor"}, {"charges": "+1/0", "above_valence_band_eV": 0.31, "below_conduction_band_eV": 0.0, "kind": "shallow donor"}]}, "structure": {"cell": {"a": 8.417, "b": 7.297, "c": 6.884}, "sites": [["Hg", "2a", 0, 0.1611, 0], ["Hg", "2a", 0, 0.8212, 0.4847], ["Hg", "4b", 0.2442, 0.6625, 0.9818], ["Se", "2a", 0, 0.1648, 0.6124], ["S", "2a", 0, 0.8288, 0.1124], ["S", "4b", 0.2486, 0.3342, 0.1105]], "relaxed_in": "r²SCAN+rVV10", "starting_structure": "a calculated one from the Alexandria database"}, "ground_state": {"method": "r²SCAN+rVV10", "program": "our DFT code", "energy_above_hull_meV_per_atom": 42, "magnetic_order": "none"}, "notes_on_the_results": {"notes": ["Charges from +2 to 0 were calculated, in a supercell of 48 atoms whose images lie 10.0 Å apart. There, at one mean-value k-point, away from Γ, VASP relaxed seven defect structures with PBEsol, and then, with r²SCAN+rVV10, the best at each charge that the defect held. A relaxation stops, often at its first step in the second functional, once it is predicted to gain under 4 meV more in the first or 8 meV in the second, and that gain is counted. One that runs out of steps may have up to 50 meV left. The size correction (after Kumagai and Oba) uses a static permittivity taken as 21 to 25 by axis. In our DFT code's perturbation theory with r²SCAN a polar vibration is too near zero in frequency to fix the permittivity, and that vibration is taken as real and very soft. That functional gives this crystal next to no gap, so the permittivity is a rough one, from a coarse k-mesh that avoids the points of high symmetry.", "VASP then ran HSE06 on three of the defect's structures and on the perfect cell, with the atoms held. Those are the states that were stable in r²SCAN or might become so, and the hybrid hasn't tested any other charge. The valence-band top is the perfect cell's highest level, moved by r²SCAN's step from its k-point to the true top, and the gap of 0.3 eV is HSE06's by our DFT code. Spin–orbit coupling is left out, and may narrow that gap by up to a few tenths of an eV.", "As the Fermi level rises through the gap, the defect's charge goes from +2 to +1, then 0. (+2/+1) is shallow: no deeper state of its electron was found, and a hydrogen-like model with a calculated band mass of 0.083 free-electron masses binds it by under 0.01 eV. (+1/0) is shallow: no deeper state of its electron was found, and a hydrogen-like model with a calculated band mass of 0.083 free-electron masses binds it by under 0.01 eV. No negative state was found to be stable in the gap.", "Counting from the valence-band top, the study from r²SCAN+rVV10's energies, in the same gap, has (+2/+1) shallow, under 0.01 eV from the conduction-band bottom by a hydrogen-like model; (+1/0) shallow, under 0.01 eV from the conduction-band bottom by a hydrogen-like model.", "At a charge of +2, its 4 nearest Hg (at first 2.66 Å away) move about 0.55 Å outwards.", "In HSE06 some of the charge is in a band at a charge of +1, so that state is left out.", "No run was made at a negative charge, since the search stops where PBEsol shows no level of the defect's own for more electrons, so such a state isn't ruled out.", "These further numbers aren't settled. A state at a charge of +1 isn't counted, since some of the charge is in a band. If it is counted, then by HSE06's own states, at +2, +1 and 0, (+2/+1) lies 1.30 eV inside the conduction band. The energy of so spread an electron depends on the cell. At its one k-point, the perfect crystal's lowest empty level lies 1.63 eV above the conduction-band bottom, and the electron gains up to 0.10 eV by exchange with itself.", "With so narrow a gap in r²SCAN the bands are far from parabolic, so the band mass is rough, and so is a shallow level's depth.", "In r²SCAN+rVV10 the crystal's bands meet or nearly do, so its step to the valence-band top is rough.", "The remaining notes are on the crystal's structure and ground state.", "The ground state's bands, in r²SCAN+rVV10, touch or overlap only slightly, and that functional can close a real gap."]}, "run_times": {"this_property": ["Our DFT code, r²SCAN single point (16 atoms, 24 k-points): 17 s on 4 vCPUs (Intel Xeon 6975P-C).", "Our DFT code, r²SCAN single point (16 atoms, 200 k-points): 26 s on 16 vCPUs (AMD EPYC).", "Our DFT code, r²SCAN single point with band energies, 3 runs (16 atoms, 120 k-points): from 16 s (bands at 7 k-points) to 59 s (bands at 330 k-points) on 16 vCPUs (AMD EPYC), summing to 1.9 min.", "Our DFT code, r²SCAN single point with band energies, 2 runs (16 atoms, bands at 4 k-points): 34 s (54 k-points) and 56 s (120 k-points) on 4 vCPUs (AMD EPYC).", "Our DFT code, HSE06 single point with band energies, 3 runs (16 atoms, 32 k-points): from 1.9 min (bands at 1 k-point) to 2.7 min (bands at 4 k-points) on 32 vCPUs (AMD EPYC), summing to 6.8 min.", "Our DFT code, r²SCAN DFPT permittivity and Born charges with their ground state (16 atoms, 24 k-points): 5.2 min on 16 vCPUs (AMD EPYC).", "Our DFT code, r²SCAN DFPT Γ-point phonons with their ground state (16 atoms, 24 k-points): 43 min on 16 vCPUs (AMD EPYC).", "pydefect, finite-size charge corrections, 7 runs: 2 to 3 s each on 4 vCPUs, summing to 16 s.", "Its runs, timed or not, include those on the perfect crystal, and the semilocal search for the defect's structures."]}}